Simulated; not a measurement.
{"material": "Zn0.67Mg0.33O with In on 4.17% of the cation sites and compensating vacancies on 2.08% of the cation sites, stress-free", "series": ["Zn0.67Mg0.33O with 2 X on cation sites and 1 cation vacancy, in a cell of 48 formula units, stress-free: the element X changes", "Zn0.67Mg0.33O with 2n In on cation sites and n cation vacancies, in a cell of 48 formula units, stress-free: the number n changes"], "method": "Plane-wave PAW DFT in our DFT code, with static nuclei, in a neutral periodic cell of 48 formula units, Zn29Mg16In2O48. Structures were searched with the learned potential PET-MAD, which also proposed the steps, and relaxed on r²SCAN+rVV10's forces at the k-point (¼, ¼, ¼). Values in r²SCAN, PBEsol and LDA are each relaxed again in that functional, on its own lattice, and HSE06's are single points on the r²SCAN+rVV10 structures. Energies, gaps and charges are taken on four k-points that include Γ, after a search for lower electronic states, which also tries spin in the main method, and in the others if the gap is narrow. A gap is between the last filled and the first empty level there, a defect's included. The smooth cutoff is centred at 570 eV, or 510 eV in HSE06. The cell's size and c/a are free, and it keeps its hexagonal shape. The cations are in one fixed quasi-random arrangement. Coordinations are Hoppe's effective ones, with their weighted bond lengths. The dopants' and vacancies' sites aren't searched again in the reversed state, so it can differ in energy. Uniform reversal is a climbing elastic band on which the columns of atoms along c are held in step. The atoms are otherwise free. A barrier is its top over the starting state. That top wasn't tested for a second unstable direction, so a lower way may lie beside it. The polarisation is half the charge that a reversal moves along c, by Berry phases. Those phases, and the images' and the reversed state's energies, are at (¼, ¼, ¼). The steepest slope is the field along c at which the band's own path would run downhill throughout. Nothing is relaxed in a field, so it only estimates the intrinsic coercive field. Real films switch by nuclei and moving walls, at lower fields. The free path holds no atoms, and its barrier depends on the cell's size. It was searched with PET-MAD, on which its way between the saddles rests. The other methods have only the saddle that is highest in the main one.", "known_errors": ["The checks against measurements give mean differences, for r²SCAN+rVV10 unless another method is named. Our marks were set beforehand. A value's is in brackets, and changes between compositions or stresses have to be within 50% of their size, with 80% going the right way.", "The polarisation, against the remanent one of AlScN, AlBN, AlYN, AlGdN, GaScN and ZnMgO films: 7% off on 15 values (mark 10%); the changes are 37% off; 6 of 6 go the right way. This met our marks.", "The steepest slope of a uniform reversal's energy against its polarisation, in stress-free cells, against alloy films' coercive fields: 4.0 times as large on 9 values (mark 50%). This missed our marks. In clamped AlScN it's 6 times. Films switch by nuclei and moving walls.", "That slope's relative changes, against those of coercive fields: the changes are 39% off; 12 of 14 go the right way. This met our marks.", "Barriers have no measured values. Other dopants weren't checked, nor the effects of vacancies.", "VASP's r²SCAN+rVV10 differs by 1% on 6 barriers (of 228 meV per formula unit on average).", "In undoped crystals, on 24 barriers (of 409 meV per formula unit on average), the differences from the RPA are 3% for r²SCAN+rVV10, 4% for r²SCAN, 8% for PBEsol, 4% for LDA and 2% for HSE06.", "The free path is searched twice, the second time harder, and the lower sound one is kept. ", "Our DFT code warns that the Berry phases' mesh is coarse, but 2×2×4 k-points changed 7 polarisations by 0.2% at most.", "Another quasi-random arrangement of the dopants changed 12 uniform barriers by 4% on average, and 19 meV per formula unit at most."], "starting_state": {"r²SCAN+rVV10": {"a_A": 3.272, "c_A": 5.092, "c_over_a": 1.556, "mean_u": 0.3944, "least_and_most_buckling_of_a_column_A": [0.08, 0.58], "volume_per_cation_site_A3": 23.61, "by_element": {"Zn": {"coordination": 4.0, "bond_A": 1.97, "bader_charge_e": 1.28}, "Mg": {"coordination": 4.0, "bond_A": 1.967, "bader_charge_e": 1.74}, "In": {"coordination": 4.1, "bond_A": 2.084, "bader_charge_e": 1.85}, "O": {"coordination": 3.9, "bond_A": 1.973, "bader_charge_e": -1.43}}}, "gap_eV": {"r²SCAN+rVV10": 1.67, "HSE06": 2.86}}, "uniform_reversal": {"by the layered hexagonal structure": {"motion": "Each buckled layer flattens, and buckles the other way.", "barrier_meV_per_formula_unit": {"r²SCAN+rVV10": 28.5, "r²SCAN": 35.9, "PBEsol": 36.7, "LDA": 33.3, "HSE06": 44.0}, "polarisation_uC_per_cm2": {"r²SCAN+rVV10": 75.0, "r²SCAN": 75.5, "PBEsol": 76.0, "LDA": 77.4}, "steepest_slope_as_a_field_there_and_back_MV_per_cm": {"r²SCAN+rVV10": [8.0, 6.7], "r²SCAN": [9.4, 8.1], "PBEsol": [9.0, 7.9], "LDA": [8.8, 7.2]}, "reversed_state's_energy_meV_per_formula_unit": {"r²SCAN+rVV10": 0.1, "r²SCAN": -0.1, "PBEsol": -0.1, "LDA": 0.3}, "r²SCAN+rVV10": {"anions'_mean_travel_against_the_cations_A": 1.097, "effective_charge_of_an_anion_over_that_travel_e": -2.01, "images": {"charge_switched_uC_per_cm2": [0.0, 6.0, 14.3, 25.5, 40.5, 56.7, 75.9, 93.0, 108.3, 123.7, 135.3, 143.8, 150.0], "energy_meV_per_formula_unit": [0.0, 3.5, 13.0, 23.7, 28.6, 24.1, 16.6, 22.0, 25.1, 20.7, 11.6, 3.3, 0.1], "largest_force_left_eV_per_A": 0.02}}, "top": {"r²SCAN+rVV10": {"a_A": 3.399, "c_A": 4.565, "c_over_a": 1.343, "mean_u": 0.4556, "least_and_most_buckling_of_a_column_A": [0.02, 0.22], "volume_per_cation_site_A3": 22.84, "by_element": {"Zn": {"coordination": 4.1, "bond_A": 1.994, "bader_charge_e": 1.29}, "Mg": {"coordination": 4.3, "bond_A": 1.999, "bader_charge_e": 1.74}, "In": {"coordination": 4.5, "bond_A": 2.097, "bader_charge_e": 1.88}, "O": {"coordination": 4.1, "bond_A": 2.0, "bader_charge_e": -1.44}}}, "gap_eV": {"r²SCAN+rVV10": 1.91, "HSE06": 3.15}}}}, "lowest_free_path_found": {"search": "PET-MAD relaxed 10 paths, towards 1 reversed state. The one that was kept, by its r²SCAN+rVV10 top, began as the route by the layered hexagonal structure, taken as a moving front. It has 3 high summits in PET-MAD, of which r²SCAN+rVV10 refined 1.", "barrier_meV_per_formula_unit": {"r²SCAN+rVV10": 24.8, "r²SCAN": 31.7, "PBEsol": 32.4, "LDA": 28.9, "HSE06": 39.2}, "r²SCAN+rVV10": {"barrier_eV_per_cell": 1.19, "barrier_over_the_lowest_uniform_one": 0.87, "columns_at_the_top": {"under a fifth of the way": 1, "on their way": 23, "over four fifths of the way": 0}}, "top": {"r²SCAN+rVV10": {"a_A": 3.392, "c_A": 4.597, "c_over_a": 1.355, "mean_u": 0.4568, "least_and_most_buckling_of_a_column_A": [-0.18, 0.26], "volume_per_cation_site_A3": 22.9, "by_element": {"Zn": {"coordination": 4.0, "bond_A": 1.987, "bader_charge_e": 1.29}, "Mg": {"coordination": 4.3, "bond_A": 2.001, "bader_charge_e": 1.74}, "In": {"coordination": 4.8, "bond_A": 2.113, "bader_charge_e": 1.88}, "O": {"coordination": 4.0, "bond_A": 1.997, "bader_charge_e": -1.44}}}, "gap_eV": {"r²SCAN+rVV10": 1.92, "HSE06": 3.16}}}, "changes": {"from": "ZnO with Mg on 33.3% of the cation sites, stress-free", "the barrier to uniform reversal by the layered hexagonal structure, in meV per formula unit": {"r²SCAN+rVV10": -22.7, "r²SCAN": -23.9, "PBEsol": -22.6, "LDA": -23.1, "HSE06": -26.0, "methods_agree_on_the_sign": "yes"}, "the barrier on the lowest free path found, in meV per formula unit": {"r²SCAN+rVV10": -26.3, "r²SCAN": -28.1, "PBEsol": -26.9, "LDA": -27.4, "HSE06": -30.8, "methods_agree_on_the_sign": "yes", "note": "The two paths differ in kind, as only one has its rows in step at its top."}, "the polarisation that reverses by the layered hexagonal structure, in μC/cm²": {"r²SCAN+rVV10": -7.5, "r²SCAN": -6.7, "PBEsol": -6.6, "LDA": -7.5, "methods_agree_on_the_sign": "yes"}}, "r²SCAN+rVV10_structure_at_the_top_by_the_layered_hexagonal_structure": {"cell_A": [[10.198, 0.0, 0.0], [0.0, 11.775, 0.0], [0.0, 0.0, 9.129]], "fractional_positions": {"Zn": "0.9994 0.9989 0.9885; 0.1720 0.2499 0.9802; 0.0029 0.1642 0.2300; 0.0012 0.9963 0.4815; 0.1623 0.2499 0.4877; 0.0026 0.1631 0.7389; 0.1725 0.4176 0.7188; 0.1673 0.9175 0.2349; 0.0026 0.6683 0.7369; 0.1688 0.9212 0.7393; 0.3337 0.1714 0.2445; 0.4998 0.4152 0.2409; 0.5019 0.2509 0.4915; 0.3350 0.4975 0.9923; 0.4969 0.7521 0.9871; 0.5030 0.9173 0.2352; 0.5005 0.7497 0.4832; 0.4960 0.9151 0.7366; 0.8326 0.2487 0.9901; 0.6621 0.1649 0.2285; 0.6633 0.9989 0.4932; 0.8312 0.2373 0.4720; 0.6653 0.1671 0.7393; 0.6667 0.4950 0.9894; 0.8291 0.9174 0.2382; 0.6617 0.5056 0.4735; 0.8259 0.7515 0.4998; 0.6618 0.6677 0.7476; 0.8352 0.9200 0.7351", "Mg": "0.1636 0.4126 0.2493; 0.0049 0.4962 0.9707; 0.1676 0.7522 0.9768; 0.1682 0.7549 0.4979; 0.3334 0.0035 0.9914; 0.4977 0.2525 0.9762; 0.3347 0.9994 0.4797; 0.3328 0.1665 0.7266; 0.4987 0.4202 0.7276; 0.3356 0.6680 0.2353; 0.3309 0.5011 0.4790; 0.3358 0.6643 0.7376; 0.6668 0.0001 0.9769; 0.8354 0.4134 0.2476; 0.8342 0.7525 0.9739; 0.6638 0.6680 0.2220", "In": "0.9975 0.6610 0.2425; 0.8422 0.4181 0.7009", "O": "0.9979 0.9963 0.2150; 0.1679 0.2475 0.2076; 0.0010 0.1617 0.4565; 0.1761 0.4091 0.4625; 0.0018 0.9984 0.7085; 0.1640 0.2486 0.7144; 0.9997 0.1661 0.9652; 0.1744 0.4147 0.9583; 0.9986 0.4907 0.1935; 0.1714 0.7509 0.2042; 0.9972 0.6889 0.4652; 0.1692 0.9173 0.4600; 0.0102 0.5051 0.7428; 0.1700 0.7523 0.7223; 0.0012 0.6680 0.9679; 0.1684 0.9197 0.9663; 0.3350 0.0036 0.2178; 0.4976 0.2519 0.2011; 0.3357 0.1667 0.4738; 0.4993 0.4159 0.4693; 0.3339 0.9993 0.7055; 0.5017 0.2521 0.7198; 0.3353 0.1649 0.9492; 0.5005 0.4194 0.9514; 0.3330 0.5006 0.2235; 0.4981 0.7520 0.2118; 0.3312 0.6703 0.4615; 0.5010 0.9159 0.4621; 0.3360 0.5033 0.7004; 0.5004 0.7494 0.7116; 0.3335 0.6649 0.9631; 0.4971 0.9173 0.9624; 0.6664 0.9995 0.2000; 0.8327 0.2478 0.2157; 0.6600 0.1615 0.4564; 0.8170 0.4058 0.4695; 0.6644 0.9997 0.7227; 0.8346 0.2402 0.7033; 0.6660 0.1679 0.9639; 0.8314 0.4133 0.9532; 0.6686 0.4979 0.2152; 0.8284 0.7534 0.1974; 0.6669 0.6701 0.4472; 0.8285 0.9175 0.4670; 0.6641 0.5067 0.7050; 0.8308 0.7491 0.7283; 0.6650 0.6650 0.9747; 0.8344 0.9188 0.9584"}}, "run_times": ["one route's r²SCAN+rVV10 relaxations and elastic bands in our DFT code, with starts and steps from PET-MAD (95 atoms): 623 s on 8 vCPUs (AMD EPYC 9755).", "a search for paths with PET-MAD, and its r²SCAN+rVV10 saddles in our DFT code, 2 runs (95 atoms): 1,652 to 3,643 s each on 16 vCPUs (Intel Xeon 6975P-C).", "r²SCAN+rVV10 single points in our DFT code, with a search for lower electronic states and Bader charges (95 atoms): 536 s on 8 vCPUs (AMD EPYC 9755).", "the phases, bands and saddle relaxed again in r²SCAN, in our DFT code, with steps from PET-MAD (95 atoms): 556 s on 8 vCPUs (AMD EPYC 9755).", "r²SCAN single points in our DFT code, with a search for lower electronic states (95 atoms): 161 s on 8 vCPUs (AMD EPYC 9755).", "the phases, bands and saddle relaxed again in PBEsol, in our DFT code, with steps from PET-MAD (95 atoms): 438 s on 8 vCPUs (AMD EPYC 9755).", "PBEsol single points in our DFT code, with a search for lower electronic states (95 atoms): 134 s on 8 vCPUs (AMD EPYC 9755).", "the phases, bands and saddle relaxed again in LDA, in our DFT code, with steps from PET-MAD (95 atoms): 385 s on 8 vCPUs (AMD EPYC 9755).", "LDA single points in our DFT code, with a search for lower electronic states (95 atoms): 116 s on 8 vCPUs (AMD EPYC 9755).", "HSE06 single points in our DFT code, with a search for lower electronic states (95 atoms): 41 s on one H100.", "r²SCAN+rVV10 single points in our DFT code, with a search for lower electronic states and Berry phases (95 atoms): 232 s on 8 vCPUs (AMD EPYC 9755).", "r²SCAN single points in our DFT code, with a search for lower electronic states and Berry phases (95 atoms): 197 s on 8 vCPUs (AMD EPYC 9755).", "PBEsol single points in our DFT code, with a search for lower electronic states and Berry phases (95 atoms): 155 s on 8 vCPUs (AMD EPYC 9755).", "LDA single points in our DFT code, with a search for lower electronic states and Berry phases (95 atoms): 135 s on 8 vCPUs (AMD EPYC 9755)."]}